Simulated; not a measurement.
{"formula": "YCu6O8Cl", "space_group": "Fm-3m", "property": "orbital make-up of the electronic states", "method": {"name": "r²SCAN, with Löwdin's projections of the states", "program": "our DFT code", "known_error": "In our tests on 61 crystals, our DFT code and VASP agreed within 0.05 eV on a centre and 1 point on a share nine times in ten, but another choice of orbitals often changes a share by 10 to 60% of itself, and typically moves a centre by 0.1 eV, or by 0.3 for an early metal's d and 0.7 for a metal's p."}, "notes": ["Our DFT code projects the states on free atoms' orbitals, made orthogonal by Löwdin's method, and our own script averages over energy, so counts and shares are approximate.", "A shell's centre is the mean energy of the middle 80% of its filled states, over all its element's atoms, and its marks are the means around their 10% and 90% points. Its count includes its share of the bonds, so a formally empty shell has one too.", "What a shell has below the lowest energy that is counted, as in the 2s bands of N, O and F, is left out, so its count can be short.", "Energies are from the Fermi level, and states are counted down to −12 eV. A shell may have gaps between its marks, so its centre is a mean and needn't be a level. Weight in a distant band can pull a mark far out, and the centre too.", "Densities of states are of both spins, and are converged to about 5%, except beside narrow peaks and in dips. Those at the Fermi level are averaged over about 0.1 eV, so beside a steep edge they take in its tail.", "The rest of the states lies in shells that aren't named, such as most elements' outer s, or in no orbital, as between the atoms. Most metals' empty p shells aren't projected on, so their neighbours' counts and shares take in part of that weight.", "The d shell of Y is wide enough to take in part of the neighbours' states, so its weight in the filled states and at the Fermi level can be too high.", "The remaining notes are on the crystal's structure and ground state.", "Without a U, r²SCAN can turn an insulating oxide or halide with moments into a metal.", "r²SCAN can give a metal moments that are too large, or that the real one lacks, and can choose the wrong order."], "caution": "The crystal's structure or ground state is in some doubt; see the notes after the results.", "values": {"filled_shells": {"Y 4d": {"electrons_per_atom": 1.1, "centre_eV": -4.53, "lower_mark_eV": -6.7, "upper_mark_eV": -1.7}, "Cu 3d": {"electrons_per_atom": 9.2, "centre_eV": -2.99, "lower_mark_eV": -5.6, "upper_mark_eV": -1.5}, "Cl 3p": {"electrons_per_atom": 5.7, "centre_eV": -2.41, "lower_mark_eV": -3.7, "upper_mark_eV": -1.3}, "O 2p": {"electrons_per_atom": 5.0, "centre_eV": -4.06, "lower_mark_eV": -6.4, "upper_mark_eV": -1.3}}, "states_at_the_fermi_level_per_eV_per_atom": 0.11, "mean_states_per_eV_per_atom_in_ranges_from_the_fermi_level": {"−1.5 to 0 eV": 0.51, "−0.3 to 0 eV": 0.23, "0 to 0.3 eV": 0.17, "0 to 1.5 eV": 0.26}, "shares_at_the_fermi_level_percent": {"O 2p": 51, "Cu 3d": 42, "Cl 3p": 1, "the rest": 6}, "states_at_the_fermi_level_per_eV_per_atom_of_its_element": {"Y 4d": 0.009, "Cu 3d": 0.12, "Cl 3p": 0.015, "O 2p": 0.11}}, "structure": {"cell": {"a": 9.177}, "sites": [["Y", "4a", 0, 0, 0], ["Cu", "24d", 0, 0.25, 0.25], ["Cl", "4b", 0.5, 0.5, 0.5], ["O", "32f", 0.1446, 0.1446, 0.1446]], "relaxed_in": "r²SCAN", "starting_structure": "a calculated one from the Materials Project"}, "ground_state": {"method": "r²SCAN", "program": "our DFT code", "energy_above_hull_meV_per_atom": 0, "magnetic_order": "ferrimagnetic"}, "notes_on_the_results": {"notes": ["Within 1.5 eV of the Fermi level the density of states, per eV and atom and averaged over about 0.1 eV, is highest (1.33) at −1.45 eV. Within 1.5 eV of the Fermi level it is lowest (0.071) at −0.90 eV.", "The remaining notes are on the crystal's structure and ground state.", "In its magnetic order, a distortion strains the crystal by up to 0.4% and shifts atoms by up to 0.03 Å, which is averaged out in the structure that is given."]}, "run_times": {"this_property": ["Our DFT code, r²SCAN single point with density of states (16 atoms, 7×7×7 k-mesh, 13×13×13 k-mesh for the density of states, spin-polarised): 87 s on 16 vCPUs (AMD EPYC)."]}}